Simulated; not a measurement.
{"formula": "InI", "space_group": "Cmcm", "property": "the electronic and static permittivities, Born charges and optical vibrations at Γ", "method": {"name": "the dielectric response, starting from the crystal as relaxed in r²SCAN+D3", "program": "our DFT code", "run_in": "r²SCAN+D3", "as_run": ["Our DFT code calculated the response to a field and the vibrations at Γ by perturbation theory in r²SCAN+D3, for the relaxed crystal."], "by_quantity": ["birefringence: r²SCAN+D3, of the electrons alone, at long wavelengths; in size", "refractive index: r²SCAN+D3, of the electrons alone, at long wavelengths"], "in_general": "Perturbation theory gives the electronic permittivity and, except in most magnets, the Born charges. Where it can't take the ground state's functional, another stands in. Harmonic vibrations give the ions' part. Against measurements, r²SCAN's electronic permittivity was typically 5% off (HSE06's 2%), at worst 31% high or 66% low, and the top frequency 3%. Across 120 crystals, r²SCAN's static permittivity was typically 4% off below 20, and 21% above. Our DFT code gives the electrons' response and force constants. A repeat uses VASP. Our own scripts take slopes where runs give only forces or Berry phases, impose symmetry and sum rules, find the modes, and apply Gonze and Lee's formulas.", "caveats": ["In our tests r²SCAN's ε∞ was 7% above measurement in GaAs, but 29% in Cu₂O, whose band edge has d states."]}, "notes": ["Our DFT code calculated the response to a field and the vibrations at Γ by perturbation theory in r²SCAN+D3, for the relaxed crystal."], "caution": "Some of these results are doubtful; see the notes after them.", "structure": {"cell": {"a": 4.845, "b": 12.699, "c": 4.732}, "sites": [["In", "4c", 0, 0.1004, 0.25], ["I", "4c", 0, 0.3531, 0.25]], "relaxed_in": "r²SCAN+D3", "starting_structure": "a measured one from the Crystallography Open Database"}, "values": {"electronic_permittivity": 8.89, "static_permittivity": 46.3, "refractive_index": 2.982, "birefringence": 0.249, "lowest_optical_vibration_at_Γ_in_cm⁻¹": 20, "highest_vibration_at_Γ_without_the_longitudinal_shift_in_cm⁻¹": 87, "highest_vibration_at_Γ_with_the_longitudinal_shift_in_cm⁻¹": 110}, "notes_on_the_results": {"notes": ["Electronic permittivity ε∞, with the ions held: 8.18 along a, 8.82 along b and 9.67 along c, with a mean of 8.89. Well below the gap and above the vibrations, the mean gives a refractive index of 2.982, and the birefringence is 0.249. In r²SCAN+D3, whose gaps are usually too narrow, the least direct gap is only 1.48 eV, so the index and the figures that follow from it may be too large. In our tests r²SCAN's ε∞ was 7% above measurement in GaAs, but 29% in Cu₂O, whose band edge has d states.", "Born charges in e, as means over directions: In +2.58, I −2.58.", "Static permittivity, with the ions free and the cell held: 41.8 along a, 31.7 along b and 65.4 along c, with a mean of 46.3. Of the 37.4 that the ions add to the mean, 18.6 comes from the vibration at 36 cm⁻¹ (kinetic energy 53% In and 47% I), 11.2 from that at 47 cm⁻¹ (53% In and 47% I) and 7.62 from that at 58 cm⁻¹ (53% In and 47% I). The polar vibrations' mean frequency, weighted by what each adds and taken over inverse squares, is 42 cm⁻¹.", "Optical vibrations at Γ, without the longitudinal shift, in cm⁻¹: 20, 36*, 41, 47*, 58*, 58, 66, 66, 87. Those marked * are infrared-active. The lowest one's kinetic energy is 98% In, and the highest one's 53% I and 47% In. With the field that a long polar wave brings, the highest frequency in any direction is 110 cm⁻¹, and that vibration's kinetic energy is 53% In and 47% I."], "on_the_method": {"caveats": ["In r²SCAN+D3, whose gaps are usually too narrow, the least direct gap is only 1.48 eV, so the index and the figures that follow from it may be too large."]}}, "run_times": {"this_calculation": ["Our DFT code, r²SCAN+D3 DFPT Γ-point phonons, permittivity and Born charges with their ground state (4 atoms, 160 k-points, 504-point k-mesh for the field's response in a reduced basis): 5.0 min on 16 vCPUs (Intel Xeon)."]}}